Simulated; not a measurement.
{"step": "CCHNH2* → CCHNH* + H*", "face": "CoSi₂(110)", "about": "Part of a network of reactions for the thermal atomic layer deposition of CoSi2 on itself. The slab was cut from the crystal at rev-vdW-DF2's lattice (a = 5.349 Å), and is 7.6 Å thick, with its lowest 60% of atoms held and Co and Si outermost. In rev-vdW-DF2 its surface energy is 16% above that of the lowest face that was tried, (111), at chemical potentials midway between those of the film's equilibria with its two neighbouring solids. In rev-vdW-DF2's tests of this slab with Cl, CO and an adatom, a finer k-mesh than the energies' moved an energy of adsorption by up to 0.03 eV (1.8%), a wider cell (where the site was the same) by 0.02 eV (1.3%), and more held layers by 0.03 eV (1.8%), where the percentages are of those energies' mean size.", "method": "Plane-wave PAW DFT in our DFT code. rev-vdW-DF2 made the structures and vibrations, from starts that learned potentials proposed, and r²SCAN+rVV10, optB88-vdW and RPBE are single points on those structures. optB88-vdW is close kin to rev-vdW-DF2, so their agreement shows little, and RPBE has no dispersion, so it binds large fragments too weakly. A star marks what is adsorbed. Each fragment is alone in its cell on a clean face, where a film that grows is crowded and rough. Energies are electronic, with no zero-point energy unless they say so. The slab is Co30Si60, with its lowest 54 atoms held, in a cell of 1.21 nm² by 25 Å, with a dipole correction. Its k-mesh is 2×2 shifted for structures and 3×3 shifted for energies, which are extrapolated from a Gaussian smearing of 0.2 eV. Each energy had a search for lower electronic states. rev-vdW-DF2's also tested for a magnet, and the other methods have spin only where it found one. Wavenumbers are with the slab held still, so by the reduced mass the stretch of a bond to one of its atoms is too low, by up to about half where that atom is much the lighter. Reactants and products are each at their lowest found, and apart, from runs that aren't among those timed here. Atoms count as bonded within 1.22 times the sum of their covalent radii plus 0.1 Å, and hollows of different stacking aren't told apart.", "search": "The learned potential PET-MAD began 18 scans and 40 guesses with the bonds half made, and refined the lowest, which it also tried at 24 other places. Another learned potential climbed from 32 copies of the lowest tops. DFT tried 3 of the lowest paths, and a lower one may exist. Moves between sites and conformers are taken to be faster than the step. One calculator jumped between all these structures, which is the likely cause of any warning on its trajectory's energy.", "known_errors": ["Against 15 barriers of small molecules on Ru, Rh, Ir and NiAl, derived from measurements (three are those of functionals that match molecular beams, one of them RPBE), the mean absolute error was 0.41 eV (46% of the mean size) in rev-vdW-DF2, 0.50 (55%) in r²SCAN+rVV10, 0.35 (39%) in optB88-vdW and 0.16 (18%) in RPBE. On average rev-vdW-DF2 put the 7 from the gas 0.56 eV (77%) too low, the 5 splittings on the surface 0.29 eV (31%) too low and the 3 recombinations 0.28 eV (22%) too high. In rev-vdW-DF2, 29 differences between them of over 0.2 eV (0.87 on average) were 58% off, and 86% had the right sign. So rev-vdW-DF2 missed our pass mark (0.2 eV and 25%, with differences under 50% off and 85% right in sign). RPBE met it. Trends between faces are barely tested. No measured case had a halogen, a precursor or a large ligand, or was on Mo or a silicide.", "A random 162 steps were searched again on PET-MAD alone, about three times as hard and from another seed. In rev-vdW-DF2 its top was over 0.1 eV lower (about 14% of a typical barrier) in 24, and that much higher in 11. Only 10 of the lower ones were converged saddles that lead to the products, and those were at most 0.5 eV lower.", "As a test of the program alone, VASP made r²SCAN+rVV10 single points on the same structures for 1099 steps of smaller fragments without spin. Its barriers differed from our DFT code's by a mean 0.004 eV (0.6% of their mean size), and by at most 0.03."], "outcome": "The top is a saddle that was converged on DFT's forces, with a negative curvature along its mode. DFT relaxations from its two sides gave the structures before and after it. Those could stop at 0.05 eV/Å, so either may be a shelf and no true minimum.", "top_above_the_reactants_eV": {"rev-vdW-DF2": 1.04, "r²SCAN+rVV10": 0.99, "optB88-vdW": 1.12, "RPBE": 1.28, "range": "0.29 eV, 26% of their mean size (0.13 eV without RPBE)"}, "reaction_energy_eV": {"rev-vdW-DF2": -0.24, "r²SCAN+rVV10": -0.52, "optB88-vdW": -0.14, "RPBE": 0.24, "range": "0.76 eV, 267% of their mean size (0.38 eV without RPBE)", "signs": "differ, but only by RPBE's"}, "rates": {"about": "By transition-state theory, at kT/h over the highest in free energy of the top and the two sides, with no tunnelling, diffusion or count of equivalent paths. Where two fragments meet, a constant is per site, and is to be multiplied by both coverages. The adsorbate's atoms vibrate harmonically on a rigid slab, with imaginary modes and those under 50 cm⁻¹ raised to that, which understates the entropy of what is loosely bound.", "°C": [200, 300, 400], "forward": {"rev-vdW-DF2_zero_point_change_to_the_top_eV": -0.18, "rev-vdW-DF2_prefactor_over_the_top_at_300_°C_per_s": "4.5e+11", "log10_rate_constant_per_s": {"rev-vdW-DF2": [2.5, 4.1, 5.2], "r²SCAN+rVV10": [3.1, 4.6, 5.6], "optB88-vdW": [1.6, 3.3, 4.6], "RPBE": [-0.1, 2.0, 3.4], "range": [3.2, 2.6, 2.2], "range_without_RPBE": [1.5, 1.3, 1.0]}}, "backward": {"rev-vdW-DF2_zero_point_change_to_the_top_eV": -0.06, "rev-vdW-DF2_prefactor_over_the_top_at_300_°C_per_s": "1.9e+13", "log10_rate_constant_per_s": {"rev-vdW-DF2": [0.2, 2.5, 4.2], "r²SCAN+rVV10": [-2.2, 0.6, 2.5], "optB88-vdW": [0.4, 2.7, 4.3], "RPBE": [2.8, 4.7, 6.0], "range": [5.0, 4.1, 3.5], "range_without_RPBE": [2.6, 2.1, 1.8]}}}, "in_rev-vdW-DF2": {"apart": {"CCHNH2*": "C to 2 Si", "CCHNH*": "C to 2 Si; N to 1 Co and 1 Si", "H*": "H to 1 Co and 1 Si"}, "along_the_path": {"before": {"eV_against_the_top_on_the_structures_mesh": -0.85, "parting_N4–H5_Å": 1.02, "bonded": "C to 2 Si; N to 1 Co"}, "top": {"eV_against_the_top_on_the_structures_mesh": 0.0, "parting_N4–H5_Å": 1.43, "bonded": "C to 2 Si; N to 1 Co; H to 1 Co and 1 Si"}, "after": {"eV_against_the_top_on_the_structures_mesh": -0.2, "parting_N4–H5_Å": 2.02, "bonded": "C to 2 Si; N to 1 Co; H to 1 Co and 1 Si"}}, "at_the_top": {"bonds_to_the_slab_Å": {"C1–Si(s)": [1.85, 1.85], "N4–Co(s)": [2.11], "H5–Co(s)": [1.71], "H5–Si(s)": [1.75]}, "own_bonds_Å": {"C1–C2": 1.38, "C2–H3": 1.1, "C2–N4": 1.36, "N4–H6": 1.02}, "bader_charge_e": -1.71, "bader_charges_e": {"C1": -1.43, "C2": 0.47, "H3": 0.05, "N4": -1.07, "H5": -0.1, "H6": 0.37}, "work_function_eV": {"clean": 5.09, "with_it": 4.55}, "d_band_centre_of_the_bonded_atoms_when_clean_eV": -1.17, "largest_move_of_a_slab_atom_Å": 0.22, "wavenumbers_cm-1": "982i 168 206 304 345 418 520 656 739 866 921 1087 1144 1243 1305 1451 2996 3400", "structure_Å": "C1 0.00 0.00 1.19; C2 0.22 0.84 2.27; H3 -0.34 0.78 3.21; N4 1.11 1.85 2.12; H5 0.48 2.76 1.21; H6 1.31 2.40 2.97; Si(s) -1.32 -0.68 0.08; Si(s) 1.27 0.15 -0.15; Co(s) 1.83 2.41 0.22; Si(s) -0.18 3.81 -0.03"}}, "run_times": ["a search for a fragment's poses with the learned potential PET-MAD (96 atoms): 933 s on 16 vCPUs (Intel Xeon).", "a search for a step's saddles with the learned potential PET-MAD (96 atoms): 1,723 s on 16 vCPUs (Intel Xeon).", "rev-vdW-DF2 search for a saddle and its ends in our DFT code, with the learned potential PET-MAD choosing the steps, 2 runs (96 atoms): 637 to 726 s each on 16 vCPUs (AMD EPYC, Intel Xeon).", "rev-vdW-DF2 relaxation of a slab in our DFT code (90 atoms): 25 s on 16 vCPUs (AMD EPYC).", "rev-vdW-DF2 single point on a slab in our DFT code, with a search for lower electronic states, 3 runs (90 to 96 atoms): 59 to 591 s each on 16 vCPUs (AMD EPYC, Intel Xeon).", "r²SCAN+rVV10 single point on a slab in our DFT code, with a search for lower electronic states, 2 runs (90 to 96 atoms): 132 to 213 s each on 16 vCPUs (AMD EPYC, Intel Xeon).", "optB88-vdW single point on a slab in our DFT code, with a search for lower electronic states, 2 runs (90 to 96 atoms): 72 to 154 s each on 16 vCPUs (Intel Xeon).", "RPBE single point on a slab in our DFT code, with a search for lower electronic states, 2 runs (90 to 96 atoms): 38 to 40 s each on 16 vCPUs (AMD EPYC).", "searches for saddles and their ends with a learned potential, and not DFT (96 atoms): 21 s on one shared H100.", "rev-vdW-DF2 force constants of an adsorbate by finite differences in our DFT code (96 atoms): 637 s on 16 vCPUs (AMD EPYC)."]}